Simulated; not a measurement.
{"formula": "Ru2ZnSn", "space_group": "Fm-3m", "property": "Bader charges", "method": {"name": "r²SCAN, with Bader's analysis of the density", "program": "our DFT code", "known_error": "In our tests on over 100 crystals, our DFT code's and VASP's mean charges of an element differed by 0.01 e in the median, and by about 0.3 e at most, in perchlorates, where our DFT code's match a calculation with all the electrons."}, "notes": ["A Bader charge is not an oxidation state: in a salt it's usually smaller, and in an alloy it also counts how the atoms share the space.", "Our own script averages the atoms' charges, and gives any maximum of the density on a bond between two like atoms of a non-metal or metalloid to those atoms.", "Electrons between the atoms, as in an electride, count as an atom's unless the density has a maximum there.", "The values leave out spin–orbit coupling."], "caution": "The crystal's structure or ground state is in some doubt; see the notes after the results.", "values": {"mean_charges_e": {"Ru": -0.54, "Zn": 0.43, "Sn": 0.65}, "mean_basin_volumes_Å3": {"Ru": 16.9, "Zn": 11.0, "Sn": 14.8}}, "structure": {"cell": {"a": 6.202}, "sites": [["Ru", "8c", 0.25, 0.25, 0.25], ["Zn", "4a", 0, 0, 0], ["Sn", "4b", 0.5, 0.5, 0.5]], "relaxed_in": "r²SCAN", "starting_structure": "a calculated one from the Alexandria database"}, "ground_state": {"method": "r²SCAN", "program": "our DFT code", "energy_above_hull_meV_per_atom": 74, "magnetic_order": "ferromagnetic", "kind_of_order_is_decided_in_this_method": false}, "repeats": [{"of": "Bader's analysis", "report": ["The program critic2 divided VASP's r²SCAN density of our DFT code's structure among the atoms by Bader's method.", "Bader charges, in e, as each element's mean: Ru −0.54, Zn +0.42 and Sn +0.66."]}], "notes_on_the_results": {"notes": ["The remaining notes are on the crystal's structure and ground state.", "The magnetic order is undecided, since the lowest states are too close to rank with confidence. DFT often gives a metal weak moments that the real one lacks, so this one's may not be real."]}, "run_times": {"this_property": ["Our DFT code, r²SCAN single point with Bader charges (4 atoms, 15×15×15 k-mesh, spin-polarised): 58 s on 4 vCPUs (Intel Xeon)."]}}